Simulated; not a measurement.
{"formula": "SrMg2Sb2", "space_group": "P-3m1", "property": "effective masses", "method": {"name": "r²SCAN+rVV10 without spin–orbit coupling or phonons, as the bare bands' conductivity masses, averaged over each edge's carriers at 300 K", "program": "The DFT code and BoltzTraP2 26.3.1", "known_error": "In our tests against HSE06 with spin–orbit coupling, r²SCAN's mean masses were 8% off for the electrons of 12 semiconductors and 13% off for the holes of nine, which were mostly too light."}, "notes": ["A carrier's mass is the harmonic mean over directions.", "The distance to the next band is the least at one k-point, among the states within 0.1 eV of the edge.", "Spin–orbit coupling on its heavy atoms can change the masses markedly.", "The remaining notes are on the crystal's structure and ground state.", "The gap in r²SCAN+rVV10 is typically 20 to 30% too narrow, by our tests.", "With spin–orbit coupling a gap in r²SCAN+rVV10 is usually too narrow, so it needn't be nearer the real one than the gap without."], "structure": {"cell": {"a": 4.709, "c": 7.818}, "sites": [["Sr", "1a", 0, 0, 0], ["Mg", "2d", "1/3", "2/3", 0.3723], ["Sb", "2d", "1/3", "2/3", 0.7429]], "relaxed_in": "r²SCAN+rVV10", "starting_structure": "a measured one from the Crystallography Open Database"}, "values": {"electron_mass_mₑ": 0.33, "electron_masses_by_direction_mₑ": {"in the ab plane": 0.24, "along c": 1.5}, "electron_density_of_states_mass_mₑ": 1.2, "effective_density_of_conduction_states_at_300_K_per_cm3": 3.1e+19, "conduction_bottom_at": "M", "distance_to_the_next_conduction_band_eV": 1.14, "hole_mass_mₑ": 0.49, "hole_masses_by_direction_mₑ": {"in the ab plane": 0.51, "along c": 0.46}, "hole_density_of_states_mass_mₑ": 1.0, "effective_density_of_valence_states_at_300_K_per_cm3": 2.7e+19, "valence_top_at": "Γ", "distance_to_the_next_valence_band_eV": 0.0}, "ground_state": {"method": "r²SCAN+rVV10", "program": "dft", "energy_above_hull_meV_per_atom": 0, "magnetic_order": "none"}, "run_times": {"this_property": ["r²SCAN+rVV10 single point with band energies (5 atoms, 75 k-points, bands at 54 k-points): 13 s on 4 vCPUs (Intel Xeon).", "r²SCAN+rVV10 single point with band energies, 5 runs (5 atoms, 75 k-points): from 4 s (bands at 228 k-points) to 7 s (bands at 258 k-points) on 16 vCPUs (AMD EPYC), summing to 25 s.", "BoltzTraP2, band interpolation and Boltzmann transport (5 atoms, 4 bands, 752 irreducible k-points): 30 s on 4 vCPUs (Intel Xeon).", "Together these used 9.5 vCPU-minutes."]}}